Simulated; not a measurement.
{"material": "anatase TiO₂ with 2 Sc for Ti and 1 O vacancy in 12 formula units, in the lowest arrangement found, stress-free", "wanted": "its permittivity, soft modes and gap, as a capacitor's dielectric", "series": ["anatase TiO₂ with 2 M for Ti and 1 O vacancy in 12 formula units, in the lowest arrangement found, stress-free: M changes", "anatase TiO₂ with n times 2 Sc for Ti and 1 O vacancy, in the lowest arrangement found, stress-free: the share changes"], "method": "Plane-wave PAW DFT in VASP 6.6.1 (a patched build, r10 and r13), at 0 K and without spin, in a neutral periodic cell, Ti₁₀Sc₂O₂₃. It has a cutoff of 600 eV, mostly the GW potentials, a correction for Pulay stress, and 16 k-points, moved a quarter of a step off Γ. The learned potential PET-MAD relaxed all 76 distinct arrangements of the added and missing atoms. It then searched for distortions from 222 shaken starts, and PBEsol relaxed its lowest 6 minima and went on from the lowest. The arrangements had two searches, of which the second and longer favoured symmetric ones, and replaced the first only if PBEsol put it 3 meV per formula unit lower. Each functional relaxed the atoms and the lattice itself, and went on downhill wherever a vibration at Γ was unstable, alone or with a strain, whose stiffness was taken from the learned potential. So only distortions with this cell's period were tried. PBEsol had put another form of the anatase cell, with 1.5% less volume, within 1 meV per formula unit of its own, so r²SCAN+rVV10 and the LDA then relaxed it too. Since the functionals then had different forms of the anatase cell, PBEsol relaxed another functional's form too. That gave no minimum of this phase over 0.5 meV per formula unit below the one that each functional already had, which may be such a form itself. Each functional's values are for the lowest minimum of this phase that it reached, to within 0.5 meV per formula unit, and any force constants that it takes from PBEsol are for PBEsol's own relaxation of that form or of its start. Force constants are by central differences: along all 102 directions in PBEsol, and along the soft and polar ones (20 in r²SCAN+rVV10 and 23 in the LDA) in the others, with PBEsol's between the rest. Optical permittivities and Born charges are by perturbation theory, which VASP doesn't have for meta-GGAs. So each permittivity that is labelled r²SCAN+rVV10 has that functional's structure and forces, but PBEsol's optical part and Born charges on that structure. For fields of 1 MV/cm, the atoms are relaxed at fixed strain under the field's forces on their zero-field Born charges, with the symmetry that the field leaves. Gaps are on a finer mesh through Γ. A hybrid's is for the r²SCAN+rVV10 structure, as PBEsol's gap there plus the hybrid's change from it on a coarse mesh. The dielectric-dependent hybrid is PBE0 with its share of exact exchange set to 1 over PBEsol's mean optical permittivity there.", "definitions": "Permittivities are relative and at fixed strain, for one domain with classical ions at 0 K, and have no part from moving walls, hopping defects or carriers. a, b and c are the conventional axes of the ideal anatase structure, as this cell deforms them. Where it shears them, values along a, b and c are along the three perpendicular directions that lie nearest to them. A mean is a third of the trace. A numerical range is for every force constant being 0.1 eV/Å² stiffer or softer, and a permittivity is given as over a value where a direction that carries a dipole is too flat to resolve. The permittivity between two fields is the change in electric displacement over the change in field, each applied to the relaxed cell. An axis's soft mode is the lowest transverse vibration that gives at least a tenth of the ions' permittivity along it, or else the one that gives most. Where several give about a tenth, a slight change in the forces can change which that is. A negative frequency is an imaginary one. A polar distortion is one that allows a polarisation which the ions on their ideal sites wouldn't, and may be only a dopant's off-centring. Shifts are from the nearest ideal sites, less the anions' mean shift. Their polarisation has no part from the electrons, and includes that of the atoms that move around a dopant or vacancy, which isn't ferroelectricity. Space groups hold within 0.012 Å, and coordinations are Hoppe's effective ones. A cell's framework is the bonds of the cations on Ti's sites, up to 1.3 times each one's mean length. The cell counts as its phase while it keeps most of the ideal framework's bonds, gains few others, and keeps roughly its shape, so it may be tilted, distorted, or rebuilt around a dopant.", "known_errors": ["Against measurements, where the first method is judged by marks that were set beforehand. In these checks alone, a cell with any polar distortion counts as having a 1/ε of 0, since none of the measured crystals is ferroelectric.", "1/ε of rutile, anatase, SnO₂ and GeO₂ at room temperature, in r²SCAN+rVV10, PBEsol and the LDA: 7 values are off by a mean 27%, 31% and 21%, or with signs −23%, −31% and −19% (mark 20%). That misses.", "1/ε of rutile, titanates and BaZrO₃ under 50 K, in r²SCAN+rVV10, PBEsol and the LDA: 6 values are off by a mean 32%, 49% and 31%, or with signs −27%, −49% and −2.7% (mark 20%). That misses.", "1/ε between undoped oxides or their axes, in r²SCAN+rVV10, PBEsol and the LDA: 20 changes are off by 23%, 24% and 26% of their mean size (mark 50%); the sign is right in 20, 20 and 20 of 20 (mark 80%). That passes. Scored again afterwards, with each polar cell's own permittivity: 20 changes are off by 24%, 26% and 26% of their mean size; the sign is right in 20, 19 and 20 of 20.", "1/ε with doping or alloying, in rutile, perovskites and MgO, where Al in rutile has only a sign, in r²SCAN+rVV10, PBEsol and the LDA: 7 changes are off by 132%, 122% and 136% of their mean size (mark 50%); the sign is right in 8, 5 and 7 of 10 (mark 80%). That misses. Scored again afterwards, with each polar cell's own permittivity: 7 changes are off by 62%, 72% and 63% of their mean size; the sign is right in 8, 6 and 7 of 10.", "SrTiO₃'s permittivity between ±1 MV/cm at room temperature, from a fit that is probably extrapolated, and which of two directions in rutile a field lowers more, in r²SCAN+rVV10, PBEsol and the LDA: 1 value is off by 39%, 54% and 17%, or with signs 39%, 54% and 17% (mark 30%); the sign is right in 1, 1 and 1 of 1 (mark 100%). That misses.", "Undoped oxides' soft modes at room temperature, in r²SCAN+rVV10, PBEsol and the LDA: 11 values are off by a mean 17%, 27% and 15%, or with signs −14%, −27% and −9% (mark 15%). That misses.", "Undoped oxides' lattice constants at room temperature, in r²SCAN+rVV10, PBEsol and the LDA: 12 values are off by a mean 0.2%, 0.3% and 1.2%, or with signs −0.2%, −0.3% and −1.2% (mark 0.5%). That passes.", "Undoped oxides' optical permittivity, which for the first method is PBEsol's on its structure, in r²SCAN+rVV10, PBEsol and the LDA: 7 values are off by a mean 15%, 16% and 15%, or with signs 15%, 16% and 15% (mark 10%). That misses.", "Undoped oxides' gaps, mostly optical ones, in HSE06, the dielectric-dependent hybrid, r²SCAN+rVV10, PBEsol and the LDA: 18 values are off by a mean 8%, 6%, 29%, 42% and 40%, or with signs −2.6%, 3.0%, −29%, −42% and −40% (mark 10%); 11 changes are off by 38%, 20%, 38%, 48% and 43% of their mean size (mark 50%); the sign is right in 10, 11, 10, 9 and 10 of 11 (mark 80%). That passes.", "A ferroelectric cell's permittivity is that of one frozen domain. So a dopant or strain that makes it more polar can lower it here, and yet raise it at room temperature, by bringing the Curie point nearer. No such permittivity has a check against measurements.", "A finer k-mesh moved a soft mode's force constant by up to 0.1 eV/Å² in rutile, anatase and SrTiO₃, which is about 3% of a permittivity of 100, and 30% of one of 1,000. Equivalent axes can differ by as much. Four cases were repeated whole on finer meshes, which moved their gaps by under 1%.", "In the first 63 repeats in Quantum ESPRESSO, with other potentials, PBEsol's 1/ε differed by a median 3%. Soft crystals differed more: KTaO₃'s permittivity was about 330 here and 2,500 there, and BaO's 109 and 75.", "A doped cell is one arrangement, and not an average over them. So the arrangement, and the cell's shape, can decide the sign of a change, and of a trend with the share.", "The learned potential slightly favours polar forms. Of the first 135 cells that were searched again from another seed, two ended lower, by 1 and 4 meV per formula unit. "], "doubts": ["Some of these results are doubtful; see the notes after them."], "static_permittivity_along_a_b_c": {"r²SCAN+rVV10": [45.1, 37.9, 22.0], "PBEsol": [41.3, 43.2, 22.7], "LDA": [39.2, 34.1, 21.6]}, "mean_static_permittivity": {"r²SCAN+rVV10": 35.0, "PBEsol": 35.7, "LDA": 31.6}, "principal_static_permittivities": {"r²SCAN+rVV10": [22.0, 37.9, 45.1], "PBEsol": [21.5, 40.9, 44.8], "LDA": [21.5, 34.1, 39.2]}, "optical_permittivity_along_a_b_c": {"PBEsol on the r²SCAN+rVV10 structure": [6.16, 5.73, 5.66], "PBEsol": [5.95, 5.41, 5.48], "LDA": [6.19, 5.78, 5.68]}, "along each form's most polarisable axis (a in r²SCAN+rVV10 and the LDA, by r²SCAN+rVV10's values; b in PBEsol)": {"static_permittivity's_numerical_range": {"r²SCAN+rVV10": [44.4, 45.8], "PBEsol": [41.8, 44.9], "LDA": [38.7, 39.7]}, "permittivity_between_fields_of_±1_MV_per_cm": {"r²SCAN+rVV10": 44.8, "PBEsol": 69.4, "LDA": 39.1}, "polarisation_gained_in_each_field_uC_per_cm2": {"r²SCAN+rVV10": [3.94, 3.82], "PBEsol": [3.12, 8.99], "LDA": [3.4, 3.35]}, "energy_stored_in_each_field_J_per_cm3": {"r²SCAN+rVV10": [1.97, 1.9], "PBEsol": [1.48, 5.71], "LDA": [1.71, 1.67]}}, "soft_mode_along_a_b_c_per_cm": {"r²SCAN+rVV10": [148, 257, 332], "PBEsol": [153, 81, 339], "LDA": [153, 273, 336]}, "its_share_of_the_ions'_permittivity": {"r²SCAN+rVV10": [0.31, 0.3, 0.28], "PBEsol": [0.12, 0.12, 0.15], "LDA": [0.18, 0.21, 0.34]}, "the_cell's_lowest_and_highest_optical_vibration_per_cm": {"PBEsol": [81, 885]}, "gap_eV": {"r²SCAN+rVV10": 3.0, "PBEsol": 2.75, "LDA": 2.61, "HSE06": 4.2, "dielectric-dependent hybrid": 4.19}, "dielectric-dependent_hybrid's_share_of_exact_exchange": 0.171, "space_group": {"r²SCAN+rVV10": "Cm, whose arrangement is itself polar", "PBEsol": "P1, whose arrangement is itself polar", "LDA": "Cm, whose arrangement is itself polar"}, "a_b_c_A": {"r²SCAN+rVV10": [3.777, 3.793, 9.829], "PBEsol": [3.761, 3.869, 9.812], "LDA": [3.743, 3.758, 9.745]}, "angles_deg": {"r²SCAN+rVV10": [90.0, 90.2, 90.0], "PBEsol": [89.0, 90.1, 90.3], "LDA": [90.0, 90.2, 90.0]}, "volume_per_formula_unit_A3": {"r²SCAN+rVV10": 35.2, "PBEsol": 35.68, "LDA": 34.27}, "mean_polar_shift_of_Ti_along_a_b_c_A": {"r²SCAN+rVV10": [-0.009, 0.0, -0.022], "PBEsol": [-0.01, -0.007, -0.013], "LDA": [-0.009, 0.0, -0.023]}, "polarisation_of_the_ions'_shifts_by_formal_charges_uC_per_cm2": {"r²SCAN+rVV10": 3.0, "PBEsol": 4.3, "LDA": 3.2}, "what_explains_them_in_r²SCAN+rVV10": {"by_element": {"Ti": {"mean_bond_A": 1.928, "shortest_bond_A": 1.762, "coordination": 5.6, "largest_shift_A": 0.21, "mean_PBEsol_born_charge_along_a_b_c_e": [6.25, 5.75, 5.48]}, "Sc": {"mean_bond_A": 2.073, "shortest_bond_A": 2.008, "coordination": 5.7, "largest_shift_A": 0.07, "mean_PBEsol_born_charge_along_a_b_c_e": [4.66, 3.58, 4.05]}, "O": {"largest_shift_A": 0.43, "mean_PBEsol_born_charge_along_a_b_c_e": [-3.12, -2.81, -2.74]}}, "framework's_bonds": {"ideal": 69, "lost": 0, "new": 0}, "cations_on_the_sites_beside_each_anion_vacancy": ["Ti Ti Ti"], "valence_edge": {"over_the_mean_potential_at_the_oxygen_cores_eV": 122.17, "elements'_shares": {"O": 0.97}}, "conduction_edge": {"over_the_mean_potential_at_the_oxygen_cores_eV": 125.17, "elements'_shares": {"Ti": 0.93, "O": 0.05}}}, "changes": {"from": "anatase TiO₂, stress-free", "1000 over the mean static permittivity": {"r²SCAN+rVV10": 7.6, "PBEsol": 8.7, "LDA": 9.2, "methods_agree_on_the_sign": "yes"}, "the permittivity between fields of ±1 MV/cm along the most polarisable axis": {"r²SCAN+rVV10": -12.5, "PBEsol": 6.8, "LDA": -14.0, "methods_agree_on_the_sign": "no"}, "the gap, in eV": {"r²SCAN+rVV10": 0.45, "PBEsol": 0.61, "LDA": 0.5, "HSE06": 0.51, "dielectric-dependent hybrid": 0.69, "methods_agree_on_the_sign": "yes"}}, "r²SCAN+rVV10_structure": {"cell_A": [[7.554, 0.0, -0.015], [1.879, 5.689, 4.911], [1.879, -5.689, 4.911]], "fractional_positions": {"Ti": "0.0004 0.3317 0.6650; 0.9983 0.0001 0.9978; 0.9983 0.6645 0.3334; 0.5103 0.3134 0.6468; 0.3693 0.0797 0.4131; 0.3677 0.4139 0.1112; 0.3677 0.7779 0.7472; 0.8822 0.0759 0.4092; 0.8763 0.4152 0.0773; 0.8763 0.7440 0.7485", "Sc": "0.5041 0.0075 0.9972; 0.5041 0.6638 0.3408", "O": "0.1045 0.1207 0.4540; 0.1088 0.4732 0.1058; 0.2718 0.2840 0.6173; 0.4648 0.2663 0.8798; 0.6056 0.1210 0.4544; 0.3874 0.2211 0.2194; 0.3874 0.8860 0.5544; 0.2644 0.6168 0.2988; 0.2644 0.9655 0.9501; 0.4648 0.5465 0.5996; 0.6036 0.4648 0.1111; 0.1088 0.7725 0.8065; 0.4791 0.8892 0.2225; 0.8954 0.5334 0.8667; 0.7797 0.2791 0.6125; 0.9807 0.2104 0.8737; 0.8981 0.2029 0.2006; 0.8981 0.8673 0.5362; 0.7872 0.5974 0.2926; 0.7872 0.9592 0.9308; 0.9807 0.5404 0.5437; 0.6036 0.7778 0.7982; 0.9729 0.8757 0.2090"}}, "notes_on_the_results": {"doubts": ["The anatase cell ends in another form in PBEsol than in r²SCAN+rVV10 and the LDA, so their values are for different structures, in which some distances differ by about 1.0 Å or more, even at one volume.", "The functionals end in different space groups, which adds to their differences.", "In PBEsol a field of 1 MV/cm polarises it over 50% more than its static permittivity would, so it's probably driven into or near another form, and may not come back.", "In PBEsol the cell is polar, so its permittivity may be a frozen ferroelectric's, and far from that at room temperature."]}, "run_times": ["a search with the learned potential PET-MAD (35 atoms): 333 s on 16 vCPUs (AMD EPYC).", "a search with the learned potential PET-MAD (35 atoms): 454 s on 32 vCPUs (AMD EPYC).", "PBEsol relaxation in VASP, 9 runs (35 atoms): 283 to 1,135 s each on 32 vCPUs (AMD EPYC, Intel Xeon).", "PBEsol forces on displaced atoms in VASP, 27 runs (35 atoms): 1,028 to 6,308 s each on 32 vCPUs (AMD EPYC, Intel Xeon).", "r²SCAN+rVV10 relaxation in VASP, 4 runs (35 atoms): 885 to 1,308 s each on 32 vCPUs (AMD EPYC, Intel Xeon).", "PBEsol permittivity and Born charges by perturbation theory in VASP, 3 runs (35 atoms): 2,053 to 3,751 s each on 32 vCPUs (AMD EPYC, Intel Xeon).", "r²SCAN+rVV10 forces on displaced atoms in VASP, 27 runs (35 atoms): 647 to 2,027 s each on 32 vCPUs (AMD EPYC, Intel Xeon).", "LDA relaxation in VASP, 3 runs (35 atoms): 529 to 1,015 s each on 32 vCPUs (AMD EPYC).", "LDA forces on displaced atoms in VASP, 13 runs (35 atoms): 304 to 1,994 s each on 32 vCPUs (AMD EPYC, Intel Xeon).", "r²SCAN+rVV10 relaxation under constant forces in VASP, 2 runs (35 atoms): 1,218 to 1,634 s each on 32 vCPUs (AMD EPYC, Intel Xeon).", "r²SCAN+rVV10 levels on a fine mesh in VASP (35 atoms): 806 s on 32 vCPUs (AMD EPYC).", "PBEsol relaxation under constant forces in VASP, 2 runs (35 atoms): 546 to 827 s each on 32 vCPUs (AMD EPYC, Intel Xeon).", "PBEsol levels on a fine mesh in VASP, 3 runs (35 atoms): 436 to 598 s each on 32 vCPUs (AMD EPYC).", "LDA permittivity and Born charges by perturbation theory in VASP (35 atoms): 1,988 s on 32 vCPUs (AMD EPYC).", "LDA relaxation under constant forces in VASP, 2 runs (35 atoms): 387 to 810 s each on 32 vCPUs (Intel Xeon).", "LDA levels on a fine mesh in VASP (35 atoms): 615 s on 32 vCPUs (Intel Xeon).", "HSE06 single point in VASP, 2 runs (35 atoms): 717 to 872 s each on 32 vCPUs (AMD EPYC).", "dielectric-dependent hybrid single point in VASP (35 atoms): 723 s on 32 vCPUs (AMD EPYC)."]}